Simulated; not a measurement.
{"formula": "C16H16O2", "space_group": "P2_1/c", "property": "spin–orbit splittings at the band edges", "method": {"name": "r²SCAN with spin–orbit coupling", "program": "dft", "known_error": "In our tests on 11 semiconductors with no atom heavier than tellurium, r²SCAN's split-off energies were typically 5% under the measured ones (in Carrier and Wei, arXiv:cond-mat/0403409), while its gaps are usually too narrow, and its spin splittings have had only one test against measurement (Sakano et al., arXiv:1205.3005)."}, "notes": ["The bands, and so the gap, were made self-consistent with spin–orbit coupling, with no atom moved.", "The crystal has an inversion, which with time reversal keeps every level twofold, so no band's spins are split.", "Coordinates of k are in the reciprocal axes of the conventional cell."], "caution": "The crystal's structure or ground state is in some doubt; see the notes after the results.", "structure": {"cell": {"a": 5.523, "b": 9.801, "c": 12.162, "beta": 116.62}, "sites": [["C", "4e", 0.017, 0.0173, 0.3478], ["C", "4e", 0.0664, 0.5293, 0.9681], ["C", "4e", 0.1219, 0.0235, 0.1682], ["C", "4e", 0.1525, 0.5331, 0.7872], ["C", "4e", 0.2612, 0.6367, 0.0221], ["C", "4e", 0.3453, 0.6455, 0.8415], ["C", "4e", 0.3959, 0.6938, 0.9639], ["C", "4e", 0.4014, 0.1954, 0.9797], ["H", "4e", 0.0659, 0.5809, 0.3785], ["H", "4e", 0.1287, 0.5981, 0.196], ["H", "4e", 0.1302, 0.557, 0.6081], ["H", "4e", 0.2058, 0.226, 0.974], ["H", "4e", 0.3059, 0.6752, 0.1127], ["H", "4e", 0.2887, 0.094, 0.1844], ["H", "4e", 0.3776, 0.1696, 0.8881], ["H", "4e", 0.4599, 0.104, 0.0375], ["O", "4e", 0.4606, 0.699, 0.7852]], "relaxed_in": "r²SCAN+rVV10", "starting_structure": "a measured one from the Crystallography Open Database"}, "values": {"r²SCAN_gap_without_the_coupling_eV": 1.1, "r²SCAN_gap_with_the_coupling_eV": 1.1, "valence_top_at": "Γ", "conduction_bottom_at": "near k = (0.5, 0.38, −0.08)", "valence_spin_splitting_meV": 0, "valence_spin_splitting_coefficient_α_eV_Å": 0, "conduction_spin_splitting_meV": 0, "conduction_spin_splitting_coefficient_α_eV_Å": 0}, "ground_state": {"method": "r²SCAN+rVV10", "program": "dft", "energy_above_hull_meV_per_atom": 169, "magnetic_order": "none"}, "notes_on_the_results": {"notes": ["Without the coupling, neither edge is a threefold level that lies clear of the other bands, so no split-off energy is given.", "The remaining notes are on the crystal's structure and ground state.", "Its volume ends 6% smaller than in the measured structure from which it began. The calculation leaves out thermal and zero-point expansion.", "In our tests on crystals of molecules, so narrow a gap in r²SCAN+rVV10 was typically 25 to 40% narrower than HSE06's, which may itself be too narrow."]}, "run_times": {"this_property": ["r²SCAN single point, 2 runs (68 atoms): 7 s (16 k-points) and 14 s (72 k-points) on 16 vCPUs (Intel Xeon).", "r²SCAN single point with band energies, 3 runs (68 atoms, 16 k-points): from 14 s (bands at 9 k-points) to 27 s (bands at 69 k-points) on 16 vCPUs (Intel Xeon), summing to 65 s.", "r²SCAN+SOC single point with band energies (68 atoms, 16 k-points, with a search for the band edges over many further k-points): 38 s on 16 vCPUs (AMD EPYC).", "Together these used 33 vCPU-minutes."]}}